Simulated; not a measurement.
{"formula": "Li3SbSe4", "space_group": "I-42m", "property": "effective masses", "method": {"name": "r²SCAN+rVV10 without spin–orbit coupling or phonons, as the bare bands' conductivity masses, averaged over each edge's carriers at 300 K", "program": "The DFT code and BoltzTraP2 26.3.1", "known_error": "In our tests against HSE06 with spin–orbit coupling, r²SCAN's mean masses were 8% off for the electrons of 12 semiconductors and 13% off for the holes of nine, which were mostly too light."}, "notes": ["A carrier's mass is the harmonic mean over directions.", "The distance to the next band is the least at one k-point, among the states within 0.1 eV of the edge.", "Spin–orbit coupling on its heavy atoms can change the masses markedly.", "Coordinates of k are in the reciprocal axes of the conventional cell.", "The remaining notes are on the crystal's structure and ground state.", "The gap in r²SCAN+rVV10 is typically 20 to 30% too narrow, by our tests.", "With spin–orbit coupling a gap in r²SCAN+rVV10 is usually too narrow, so it needn't be nearer the real one than the gap without."], "values": {"electron_mass_mₑ": 0.84, "electron_masses_by_direction_mₑ": {"in the ab plane": 0.68, "along c": 1.6}, "electron_density_of_states_mass_mₑ": 1.3, "effective_density_of_conduction_states_at_300_K_per_cm3": 3.6e+19, "conduction_bottom_at": "zone-boundary point k = (0.5, 0.5, 0)", "distance_to_the_next_conduction_band_eV": 1.09, "hole_mass_mₑ": 1.2, "hole_masses_by_direction_mₑ": {"in the ab plane": 1.3, "along c": 1.0}, "hole_density_of_states_mass_mₑ": 2.7, "effective_density_of_valence_states_at_300_K_per_cm3": 1.1e+20, "valence_top_at": "Γ", "distance_to_the_next_valence_band_eV": 0.0}, "structure": {"cell": {"a": 5.933, "c": 11.286}, "sites": [["Li", "2a", 0, 0, 0], ["Li", "4d", 0, 0.5, 0.25], ["Sb", "2b", 0, 0, 0.5], ["Se", "8i", 0.2417, 0.2417, 0.3713]], "relaxed_in": "r²SCAN+rVV10", "starting_structure": "a calculated one, made by putting other elements into a structure from the Materials Project or the Crystallography Open Database and relaxing it with the learned potential PET-OMat"}, "ground_state": {"method": "r²SCAN+rVV10", "program": "dft", "energy_above_hull_meV_per_atom": 14, "magnetic_order": "none"}, "run_times": {"this_property": ["r²SCAN+rVV10 single point with band energies (8 atoms, 75 k-points, bands at 30 k-points): 13 s on 4 vCPUs (Intel Xeon).", "r²SCAN+rVV10 single point with band energies, 5 runs (8 atoms, 75 k-points): from 13 s to 21 s (both of those: bands at 320 k-points) on 16 vCPUs (Intel Xeon), summing to 81 s.", "BoltzTraP2, band interpolation and Boltzmann transport (8 atoms, 5 bands, 698 irreducible k-points): 18 s on 4 vCPUs (AMD EPYC).", "Together these used 24 vCPU-minutes."]}}